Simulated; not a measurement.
{"formula": "YRh5", "space_group": "P6/mmm", "property": "surface energy and work function", "of": {"face": "(1 0 -1 0)", "terminations": ["Rh, with 2 Rh at 0.75 Å beneath it as cut", "YRh, with Rh at 1.50 Å beneath it as cut"]}, "method": {"name": "r²SCAN on a slab", "program": "dft", "known_error": "In our r²SCAN tests, work functions were 0.2 eV too low on average and up to 0.7 (37 faces of 16 crystals), and five elements' mean surface energies within 21% of measurement; compounds' are untested."}, "notes": ["The surface stress is rough: in our test on one face of a metal, it went from 0.8 to 1.9 N/m with the mesh and the thickness.", "The cut breaks 31.5 Y–Rh (2.99 to 3.36 Å) and 22.5 Rh–Rh (2.59 to 2.99 Å) bonds per nm², for the two new faces together.", "The slab's two sides differ, so its energy and stress are their means, and any pair of numbers is in the order of the terminations.", "The slab is bare and stoichiometric. A learned potential (PET-OMat) chose its cut and starting positions, from which r²SCAN relaxed it, with its middle held. A reconstruction may have been missed, and no other thickness was tried."], "values": {"mean_surface_energy_J_per_m2": 1.92, "work_function_eV": [5.34, 3.32], "mean_tensile_surface_stress_averaged_over_directions_N_per_m": 0.4, "outer_atoms_move_out_from_slab_middle_A": [{"Rh": -0.31}, {"Y": -0.37, "Rh": 0.03}]}, "structure": {"cell": {"a": 5.182, "c": 4.29}, "sites": [["Y", "1a", 0, 0, 0], ["Rh", "2c", "1/3", "2/3", 0], ["Rh", "3g", 0.5, 0, 0.5]], "relaxed_in": "r²SCAN", "starting_structure": "a measured one from the Crystallography Open Database", "slab": {"atoms": 18, "thickness_A": 13.5, "surface_cell": {"a": 4.29, "b": 5.18, "gamma": 90.0}}}, "ground_state": {"method": "r²SCAN", "program": "dft", "energy_above_hull_meV_per_atom": 79, "magnetic_order": "none"}, "run_times": {"this_property": ["The learned potential PET-OMat, first guess at the structure, which DFT may not use (6 atoms): 11 s on 4 vCPUs (AMD EPYC).", "The learned potential PET-OMat, screening and relaxations of candidate slabs, 4 runs (at most 112 atoms): from 63 s (1 face) to 5.4 min (12 faces) on 16 vCPUs (AMD EPYC), summing to 8.7 min.", "r²SCAN relaxation in a fixed cell, 2 runs (cell with vacuum, 5 steps): 45 s (18 atoms, 63 k-points) and 51 s (24 atoms, 49 k-points) on 4 vCPUs (Intel Xeon 6975P-C).", "r²SCAN relaxation in a fixed cell, 3 runs (cell with vacuum): from 1.8 min (30 atoms, 49 k-points, 5 steps) to 6.0 min (60 atoms, 24 k-points, 9 steps) on 16 vCPUs (AMD EPYC), summing to 11 min.", "r²SCAN single point, 6 runs: from 9 s (6 atoms, 1,936 k-points) to 7.5 min (30 atoms, 121 k-points, cell with vacuum) on 4 vCPUs, summing to 11 min.", "r²SCAN single point, 3 runs: from 38 s (12 atoms, 1,134 k-points) to 4.5 min (60 atoms, 54 k-points, cell with vacuum) on 16 vCPUs, summing to 7.3 min.", "Together these used 8.1 vCPU-hours.", "These runs were for 5 cuts of its faces together."]}}